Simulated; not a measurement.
{"material": "amorphous Ti₅₅Ta₃₀Cu₁₅", "nominal_atomic_percent": {"Cu": 15.0, "Ta": 30.0, "Ti": 55.0}, "how_its_cells_were_made": "The learned potential PET-MAD-S 1.6 cooled 6 melts of about 100 atoms (starting temperature 1900 to 2100 K) at 15 to 49 K/ps, with its pressure corrected to DFT's, to 45% of their starting temperature, and then to 300 K in a few ps. VASP, in r²SCAN at one k-point, without spin, then relaxed each glass's atoms and volume at 0 K. So fast a quench leaves more disorder than a real glass has, and the composition may really crystallise or unmix.", "cell": "Number 1 of 6. One cell's values scatter about the glass's.", "atoms_in_the_cell": {"Cu": 15, "Ta": 29, "Ti": 54}, "structure": {"method": "A learned potential's quench, relaxed in r²SCAN by VASP.", "cubic_cell_side_angstrom": 11.801, "positions_angstrom": {"Cu": [[9.05, 10.41, 4.69], [7.55, 4.61, 9.5], [7.14, 9.8, 1.96], [9.56, 2.61, 6.03], [6.67, 4.94, 3.63], [0.62, 0.89, 8.0], [3.12, 2.54, 4.73], [8.15, 0.53, 6.1], [9.16, 11.21, 2.06], [5.76, 9.06, 0.12], [3.78, 3.6, 0.99], [11.1, 9.13, 6.55], [9.19, 6.36, 9.8], [11.56, 10.44, 8.56], [7.48, 8.58, 4.07]], "Ta": [[5.2, 2.17, 3.08], [3.32, 6.28, 9.35], [0.89, 2.35, 0.43], [3.46, 6.27, 6.2], [0.08, 0.06, 1.97], [0.88, 0.8, 4.63], [1.6, 6.81, 0.38], [4.76, 11.28, 10.52], [4.88, 11.38, 1.76], [10.54, 10.22, 11.7], [1.8, 4.76, 2.18], [2.18, 4.42, 10.86], [3.27, 3.81, 7.91], [6.15, 6.83, 10.27], [7.57, 2.67, 4.32], [5.56, 1.24, 6.09], [6.8, 9.54, 9.35], [1.07, 5.34, 7.51], [5.01, 8.1, 7.79], [3.41, 8.99, 5.59], [2.23, 11.39, 0.19], [3.34, 8.97, 0.98], [9.66, 1.81, 8.72], [8.8, 6.12, 2.91], [6.21, 9.98, 5.98], [9.91, 1.12, 3.82], [6.45, 4.14, 1.18], [10.0, 1.37, 0.28], [0.03, 6.07, 9.84]], "Ti": [[0.92, 7.5, 5.2], [8.15, 5.22, 5.77], [9.24, 3.57, 1.97], [11.5, 6.56, 2.8], [10.61, 4.75, 4.78], [7.37, 11.32, 11.7], [1.74, 4.63, 4.92], [9.17, 11.14, 9.62], [8.26, 8.58, 11.49], [3.78, 8.72, 10.15], [8.32, 5.86, 0.22], [4.25, 6.18, 0.53], [2.74, 7.35, 3.14], [7.48, 2.21, 10.65], [0.22, 2.87, 6.51], [4.39, 10.99, 7.73], [0.26, 3.17, 9.44], [5.19, 3.97, 5.64], [10.2, 8.53, 9.25], [6.93, 11.67, 3.83], [4.97, 9.09, 3.41], [9.61, 7.65, 4.98], [1.63, 8.19, 7.89], [1.51, 10.67, 6.37], [2.36, 10.34, 3.22], [0.06, 0.46, 10.37], [5.75, 5.39, 7.77], [9.89, 4.42, 8.03], [5.08, 1.94, 8.78], [0.58, 9.04, 1.69], [10.63, 6.63, 7.03], [7.53, 1.53, 1.7], [6.94, 0.24, 8.47], [5.06, 4.19, 10.33], [11.38, 4.78, 0.63], [11.55, 10.1, 4.2], [2.69, 1.5, 2.32], [7.82, 7.18, 7.81], [2.75, 1.71, 10.01], [9.71, 3.75, 10.74], [2.23, 10.86, 9.19], [6.45, 7.17, 1.93], [5.07, 1.74, 0.08], [1.01, 8.87, 10.59], [8.67, 9.81, 7.19], [9.56, 8.75, 2.35], [10.68, 7.46, 0.2], [0.11, 2.94, 3.12], [2.79, 1.3, 6.91], [10.64, 0.03, 6.49], [5.93, 6.97, 5.3], [4.3, 5.04, 3.3], [4.09, 11.61, 4.6], [7.37, 2.94, 7.41]]}}, "density": {"method": "The volume that VASP's r²SCAN gave after the learned potential's quench.", "known_error": "Against 31 measured amorphous metals it was 3% high on average, and its root-mean-square error in a change was 9%.", "g_per_cm3": 8.88}, "resistivity": {"method": "Calculated by the Kubo–Greenwood formula, in r²SCAN without spin, by our plane-wave PAW DFT code, at 500 eV on a shifted 3×3×3 mesh. The formula's delta function is broadened to a half-width of 0.1 eV at 1/e of its height. The conductivity is averaged over the axes. The structure is VASP's relaxed one, with no thermal motion, so the temperature enters only by the Fermi function. Spin–orbit coupling, localisation beyond the cell, and a real sample's impurities, voids and surfaces are left out.", "known_error": "It narrowly missed our bar on 93 measured amorphous metals with under 40% of Mn, Fe and Co. It was about 10% low on average, and the root-mean-square error of the logarithm was 26% (32% among films), against 53% for one constant. By a split made afterwards, the 71 that are based on transition metals give 21% against 28%, with 83% of clearly different pairs in the right order, where our bar is 85%. All ten that measure over 300 µΩ cm came out at 0.4 to 0.7 of that. Only one of the 93 held nitrogen, and none was a boride or phosphide of an early transition metal.", "at_300_k_microohm_cm": 161.0, "at_other_broadenings_microohm_cm": {"0.05 eV": 164.0, "0.2 eV": 157.0, "0.4 eV": 150.0}, "notes_on_the_results": {"cautions": ["Among the checked alloys that were calculated at 100 to 200 µΩ cm, one constant did as well as this method (22%), so a small difference from another such alloy may not be real."]}}, "density_of_states": {"method": "Our sums over the same levels, in r²SCAN without spin, by our plane-wave PAW DFT code, each broadened by exp(−x²/s²) with s = 0.15 eV, and counting both spins.", "known_error": "It wasn't checked against measurements. A measured Sommerfeld coefficient is larger than the bare one, by the electrons' coupling to vibrations and spins.", "at_the_fermi_level_per_ev_and_atom": 1.1}, "run_times": ["r²SCAN ground state and Kubo–Greenwood sums in our DFT code (98 atoms): 405 s on 16 vCPUs (AMD EPYC)."]}